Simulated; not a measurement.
{"formula": "V6C5", "space_group": "P3_112", "property": "barrier to an atom's migration", "of": {"atom": "V", "mechanism": "vacancy", "path": "the easiest that leads in all three directions"}, "method": {"name": "r²SCAN in a supercell, on paths from nudged elastic bands in the learned potential PET-MAD", "program": "The DFT code, with UPET 0.3.1 and ASE 3.30 for the paths", "known_error": ""}, "notes": ["The barrier is the least energy, above the lowest form of one isolated vacancy, at which the hops that were found join into one network in three directions. The energy to make the vacancy, its binding to other defects, and zero-point motion are left out.", "The supercell has 99 atoms and repeats every 8.8 Å, with the crystal's lattice held. The vacancy is neutral, since the crystal is a metal.", "The potential's own figures and the size corrections come from structures that the learned potential PET-MAD relaxed and DFT didn't. The potential was trained on r²SCAN.", "Each energy has its own size correction, for the strain between the defect and its periodic copies, which the potential finds in a cell of 297 atoms.", "An element's sites are numbered in the order in which the structure lists them.", "The search follows a limited number of forms and hops, and can miss a lower path.", "Fixed settings of the search for hops, unless a run says otherwise: BFGS relaxes the defect's forms to 0.015 eV/Å or for 150 steps, whichever comes first. Each hop is first relaxed halfway along, in up to 5 of the roomiest ways past the atoms in between. Only hops that may bear on a barrier, and a few more, get a band, by one of those ways. Another way gets one only if its middle lies below that band's top, so a lower way can be missed. A band starts with 5 to 9 images between its ends, and has springs of 1 eV/Å² and the improved tangent. FIRE moves it to 0.3 eV/Å or for 25 steps, and then, with its top image climbing and looser limits for the others, to 0.04 eV/Å or for 80 steps. A band that passes a resting place is split there. A top image that hasn't settled is then moved on its own, by BFGS. A hop is given up if its ends relax to other places, if over 0.12 eV/Å is left on its top image, or if an atom jumps over 2.2 Å between images. In a larger cell BFGS relaxes each form and saddle to 0.01 eV/Å or for 110 steps, with a saddle kept from moving along its unstable mode, or along its band if none is found. It counts as lost there if its fastest atom's distance to one of its 4 nearest neighbours changes by over 0.3 Å. Any band still running 120 minutes into the search is stopped, and so is any relaxation at 180 minutes.", "Fixed settings of the denser bands in PET-MAD: up to 12 hops that still have no saddle, and may decide the easiest path or the barrier that was asked for, get such bands from two starts, and keep the lower. Those have 7 to 35 images between their ends, whatever number the run has set, and springs of 5 eV/Å². FIRE moves them whole for up to 250 steps, and only then do their top images climb, by BFGS. They are given up 220 minutes into the search, and in this potential the search's other two limits on time are 180 minutes longer than usual.", "Fixed settings of DFT's correction of a hop: it takes up to 10 quasi-Newton steps, which start from the potential's force constants and move no atom over 0.2 Å. They end once the next is predicted to change the energy by under 0.02 eV, or 0.06 after the last that is allowed, and that change is added. A saddle whose first forces reach 0.15 eV/Å (rms) is also tested by a step off it, if any step is left."], "caution": "Some of these results are doubtful; see the notes after them.", "values": {"barrier_in_all_three_directions_eV": 4.96, "hops_calculated_in_DFT": [{"between": "V3 and V2", "length_Å": 2.82, "saddle_above_the_lowest_form_eV": 4.96}], "energy_above_the_lowest_form_eV": {"V3": 0.0, "V2": 0.02}, "neighbours_of_the_moving_atom": {"at_the_limiting_saddle": "2 C at 1.83 Å, 4 more C at 2.36 to 2.45 Å and 4 V at 2.46 to 2.55 Å", "nearest_other_atom_there": "C at 3.32 Å", "nearest_C_there_had_they_not_moved": "1.48 Å", "nearest_C_when_it_is_on_its_lattice_site": "5 at 1.97 to 2.13 Å"}, "size_correction_in_the_barrier_eV": -0.16, "by_the_learned_potential_alone": {"barrier_in_all_three_directions_eV": 4.81, "energies_along_the_limiting_hop_without_size_correction_eV": [0.0, 1.32, 3.82, 4.97, 3.57, 1.18, 0.05], "limiting_hop_bows_by_Å": 0.0}}, "structure": {"cell": {"a": 5.083, "c": 14.3}, "sites": [["V", "6c", 0.1357, 0.2475, 0.4094], ["V", "6c", 0.1109, 0.5844, 0.2509], ["V", "6c", 0.4719, 0.2223, 0.2518], ["C", "3a", 0.1078, 0.8922, "1/3"], ["C", "3a", 0.4439, 0.5561, "1/3"], ["C", "3a", 0.7798, 0.2202, "1/3"], ["C", "3b", 0.4461, 0.5539, "5/6"], ["C", "3b", 0.7798, 0.2202, "5/6"]], "relaxed_in": "r²SCAN", "starting_structure": "a measured one from the Crystallography Open Database"}, "ground_state": {"method": "r²SCAN", "program": "dft", "energy_above_hull_meV_per_atom": 0, "magnetic_order": "none"}, "notes_on_the_results": {"notes": ["As the potential relaxes it, without DFT, the vacancy is lowest at V3. It is 0.04 eV higher at V2 and 0.45 eV higher at V1.", "The path also needs 2 other kinds of hop, with lower saddles, which this calculation left to the potential.", "On the potential's vacancy and saddle, r²SCAN found forces of 0.14 eV/Å (rms). Relaxing them in r²SCAN moved atoms by up to 0.05 Å. That took 1 step for the vacancy and 1 step for the saddle.", "Of 26 candidate hops, the potential has a finished band for 14. The search dropped 12 of the 26 beforehand, for lying over about 5 eV halfway or for sliding to another resting place. With no correction for the cell's size, it has the limiting hop's top at 4.97 eV. The lowest hops that this calculation left to the potential are one from V2 to V2, of 3.03 Å along ⟨2 0 −1⟩, with its top at 3.48 eV; one from V3 to V2, of 3.04 Å along ⟨2 0 −1⟩, at 3.50 eV; one from V3 to V2, of 3.18 Å along ⟨1 −1 0⟩, at 3.73 eV.", "The easiest path, which crosses the crystal along a, or along a like direction in a separate row, takes 4.38 eV, by a calculation that rests partly on structures which only the potential relaxed.", "The potential's own barrier is rough, as any over 3 eV is, since a potential learns few cells that are so squeezed.", "In the supercell the potential has 4.18 eV for the saddle that limits its own easiest path, and on the same structures, with no atom moved, a second potential, PET-OMat, has 4.14 eV.", "The remaining notes are on the crystal's structure and ground state.", "Learned potentials relaxed some other structures of this formula and put them higher, and DFT didn't calculate them, so one may still be lower."]}, "run_times": {"this_property": ["The learned potential PET-MAD, relaxations and nudged elastic bands for a vacancy's hops, then single points of the smaller cell in PET-OMat (98 atoms, at least 14 paths, minima and saddles relaxed again with 296 atoms): 7.2 min on 16 vCPUs (AMD EPYC).", "The learned potential PET-MAD, finite-difference Hessian to precondition DFT's steps, 3 runs (98 atoms): 1.8 to 1.9 min each on 4 vCPUs (AMD EPYC), summing to 5.6 min.", "r²SCAN single point, 6 runs (98 atoms, 75 k-points): 3.4 to 4.8 min each on 16 vCPUs (AMD EPYC), summing to 24 min.", "Together these used 8.6 vCPU-hours."]}}